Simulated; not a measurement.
{"formula": "K(HF)(H2PO4)", "space_group": "P2_1/c", "property": "band gap", "method": {"name": "HSE06, without phonons or spin–orbit coupling, but for the values that name the coupling", "program": "dft"}, "structure": {"cell": {"a": 6.418, "b": 7.573, "c": 9.455, "beta": 101.02}, "sites": [["K", "4e", 0.1519, 0.2263, 0.0474], ["H", "4e", 0.1066, 0.5218, 0.2365], ["H", "4e", 0.3721, 0.6724, 0.4647], ["H", "4e", 0.398, -0.0154, 0.3394], ["P", "4e", 0.3844, 0.7056, 0.1709], ["O", "4e", 0.2009, 0.578, 0.1294], ["O", "4e", 0.3601, 0.6326, 0.564], ["O", "4e", 0.4012, 0.1173, 0.3507], ["O", "4e", 0.4085, 0.7207, 0.8218], ["F", "4e", 0.0351, 0.0286, 0.8164]], "relaxed_in": "r²SCAN", "starting_structure": "a measured one from the Crystallography Open Database"}, "values": {"band_gap_eV": 7.79, "gap_type": "direct", "valence_top_at": "Γ", "conduction_bottom_at": "Γ", "least_direct_gap_eV": 7.79, "band_gap_with_spin_orbit_eV": 7.79}, "ground_state": {"method": "r²SCAN", "program": "dft", "energy_above_hull_meV_per_atom": 0, "band_gap_eV": 6.62, "magnetic_order": "none"}, "notes_on_the_results": {"notes": ["Spin–orbit coupling doesn't change the gap in r²SCAN on this structure, and so is taken not to change HSE06's."], "on_the_method": {"known_error": "In our tests on 19 crystals other than halides to which it gave over 6 eV, HSE06 missed the measured gap, mostly an edge of absorption, by 0.65 eV on average, and was usually too narrow."}}, "run_times": {"this_property": ["HSE06 single point with band energies (40 atoms, 12 k-points, bands at 8 k-points): 26 s on 16 vCPUs (AMD EPYC).", "r²SCAN+SOC single point with band energies (40 atoms, 24 k-points, with a search for the band edges over many further k-points): 21 s on 16 vCPUs (AMD EPYC).", "Together these used 13 vCPU-minutes.", "Of these, the runs added for a study of the band edges with spin–orbit coupling (methods run: r²SCAN+SOC) used 5.6 vCPU-minutes.", "A calculation may also rest on runs that weren't added for it."]}}